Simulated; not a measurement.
{"film": "amorphous In–Zn oxide (In:Zn = 2:1)", "defect": "one added H", "series": "Added H atoms in amorphous In–Zn oxide (In:Zn = 2:1), from site to site", "method": "Plane-wave PAW DFT in our DFT code, at the one k-point (¼, ¼, ¼) and at the film's own fixed lattice. r²SCAN found the structures, with the middle of a smooth cutoff at 330 eV in the searches and then at 540 eV. HSE06, DD-PBE0 and HISS are single points at those structures, at 510 eV. DD-PBE0 has 1/ε∞ = 0.246 of exact exchange, by the film's calculated ε∞, and HISS is a double range-separated hybrid. An even number of electrons was relaxed without spin, and then tested for a lower magnetic state in r²SCAN, but in the hybrids only at saddles with a narrow gap. \"HSE06, relaxed\" is no single point, but has each structure converged again in HSE06. At each charge DFT relaxed starting structures about the site, and for a full shell that stayed there a learned potential proposed more. The lowest form at the site was taken, which needn't be the lowest in the cell. Where hops were searched, it then settled, step by step, into any lower minimum that it reaches with its electrons kept, either over less than 0.2 eV or, if that minimum is no hop away, by a way no higher than its lowest hop. Values are for the settled form unless they say otherwise. H was searched throughout one sphere, of radius 3.5 Å about an O, so its forms lie at different places. At +1 it's a hydroxyl. At −1 it was searched as H⁻ on metal, and separately as a hydroxyl beside two electrons that metals trap within 4.2 Å of the H, and a level takes the lower of those in each method unless it says otherwise. That second search mostly began by drawing two metals together as the O between them made way. It had no learned potential, hops or settling, so how fast its form arises is unknown, and charge 0 wasn't started from it. A hop moves an O or H by over 1.5 Å to another site, or changes what an H is bonded to. It keeps any trapped electrons at every minimum and saddle on its way, and in r²SCAN has a barrier back of at least 0.15 eV. Its barrier is r²SCAN's highest saddle over the start, with no zero-point energy or correction for images. Where it has several, those within 0.1 eV of that one were tested too, and some lower ones, as where its prefactor is large. Its rate adds the waiting time over any of them that lengthens the wait by a quarter or more in some method. An untested one may still be the slowest. A rate is along that one way, and counts no time in any minimum but the start. A hop's end may fall further. A single hop may be undone, so these aren't the activation energies of diffusion. Climbing-image nudged elastic bands (NEBs) ran towards the likeliest neighbouring minima. A saddle was sought at each hump, and any that converged was relaxed down both sides, until saddles, or NEBs with no hump, joined the two ends, or a few rounds had run. The lowest hops found are given, with each sort of end in turn. Rates are from harmonic transition-state theory with quantum modes and no thermal expansion, times Skodje and Truhlar's tunnelling factor for a parabolic barrier. A prefactor is one saddle's rate divided by exp(−barrier/kT), so it includes the zero-point energy, which the barrier leaves out. Every method's rate has r²SCAN's prefactor, in which any other mode within 15 cm⁻¹ of zero counts as 15. The modes are the whole cell's, at the lower cutoff. Structures and charges are r²SCAN's. In, Ga and Zn count as bonded to O within 2.65, 2.35 and 2.5 Å, and to H within 2.45, 2.2 and 2.25. A bond to O is broken or made if it passes that by 0.15 Å on both sides. Coordinates are in Å from the O, the vacant site, the H or the middle of two H.", "film's_making": "The film is modelled by 8 cubic, periodic and stoichiometric cells of 168 atoms, with no surface and no hydrogen of their own. A learned potential cooled each from a melt, at 30 K/ps from 1,900 to 700 K, at no pressure. Most compositions were cooled more slowly, but those like this one then tend to crystallise. r²SCAN relaxed the cells to zero pressure, though a cube keeps a shear stress of about 1 GPa, and aged them: it put a vacancy (neutral, and +2) or a proton at each O, or a hydride beside each metal atom, relaxed, undid that and relaxed again, and kept any form that was over 0.04 eV lower with no O–O or metal–metal bond. A wider search can still find lower ones. A sputtered or ALD film isn't made so, and its structure may differ.", "known_errors": "At 34 sites r²SCAN's search was repeated with twice the effort and another seed. Of their 50 lowest barriers, 37 stayed within 0.05 eV. The rest moved by a median of 24%, and three several-fold, mostly as the defect began in another form. At the full cutoff and with opposite finite differences, 12 hops' r²SCAN prefactors moved by 0.08 of a decade (root mean square; 20%), but the harmonic approximation itself wasn't tested. Converged again in cells eight times as large, in r²SCAN at the lower cutoff, 61 barriers moved by 0.10 eV (root mean square; 12% of their mean), and most where the defect rearranges the film widely. Nine more had saddles whose filled level lay over r²SCAN's conduction edge or within 0.3 eV of it, and at least four of those ionised. Even with their electrons kept at the defect, the nine fell by 25% on average (17% in HSE06 at those structures), and two by over 75%. At the same structures, 31 r²SCAN barriers differed in VASP by 0.05 eV (root mean square; 6%). Against the RPA at the same structures, 36 barriers of defects with H were on average 12% lower in r²SCAN, and 7 to 8% in HSE06 and DD-PBE0, while HISS's scattered by 12%. For 24 of bare vacancies, the root mean square difference was 5% in HSE06 and DD-PBE0, 10% in r²SCAN and 14% in HISS. ", "lab_check": "We found no measurement of single hops in a film, or of H⁻'s, so only H⁺'s long-range diffusion was tested. For H⁺ in crystalline In₂O₃, HSE06's diffusivity at 450 °C was 6 times the measured one, within our bar of 30 times, but its activation energy was 44% (0.21 eV) too high, which misses our bar of 25%. In amorphous InGaZnO₄, HSE06's diffusivity (a geometric mean of eight cells) was off from four measured ones by a factor of 12 (from the logarithms' root mean square), within the bar of 30, being about 12 times too low at 100 °C and 19 times too high at 400. Its activation energy was 54% (0.44 eV) over the slope through those four, which misses the bar of 25%, and the other methods' were 46 to 68% over. The search was widened after the first comparison, in which HSE06 had a factor of 14 and 61%. The four are from one study, by way of a later paper's figure, of films rich in H whose ratio we took to be 1:1:1, and don't lie on one line: deuterium's slope up to 200 °C is 0.89 eV, and H's from 300 °C is 1.29. In crystalline ZnO, where we set no bar as measured slopes disagree, HSE06's diffusivity at 300 °C was about 85 times two measured ones, which traps may lower. Models of films' anneals and transistors' drift that were built on like calculations have missed their tests against measurements.", "cell": {"atoms": "In48 Zn24 O96", "side_Å": 13.01, "film's_density_g/cm³": 6.48}, "site": "cell 6, site 154, an O that was chosen at random, apart from its cell's others", "charges": [{"charge": "+1", "start": {"hydrogen_is": "a hydroxyl", "hydrogen": [{"nearest_O_Å": 1.023, "next_O_Å": 1.52, "between_those_O_Å": 2.51, "nearest_O's_metals": "Zn at 2.12 Å (4 O), In at 2.13 Å (5 O), In at 2.25 Å (6 O)", "Bader_charge_e": 0.64}]}, "search": "19 relaxations at neighbouring places, 36 NEBs and 42 saddles", "hops": [{"hop": "the proton moves to another O", "saddles_on_the_way": 1, "H_moves_Å": [1.54], "film's_change": {"furthest_move": "Zn by 1.93 Å", "move_over_0.5_Å": "1 Zn and 2 O", "bonds_broken": "1 In–O and 4 Zn–O", "bonds_made": "1 In–O and 2 Zn–O"}, "saddle": {"its_unstable_mode_moves_most": "H", "hydrogen": [{"nearest_O_Å": 1.149, "next_O_Å": 1.31, "between_those_O_Å": 2.39, "nearest_O's_metals": "In at 2.10 Å (5 O), Zn at 2.20 Å (4 O), In at 2.21 Å (6 O)", "Bader_charge_e": 0.6}], "imaginary_wavenumber_cm⁻¹": 848}, "end": {"hydrogen_is": "a hydroxyl", "hydrogen": [{"nearest_O_Å": 0.985, "next_O_Å": 1.77, "between_those_O_Å": 2.63, "nearest_O's_metals": "In at 2.24 Å (6 O), In at 2.25 Å (6 O), In at 2.29 Å (6 O)", "Bader_charge_e": 0.57}]}, "end_over_the_start_eV": {"r²SCAN": 1.0, "HSE06": 0.85, "DD-PBE0": 0.86, "HISS": 0.7, "HSE06, relaxed": 0.86}, "barrier's_range_across_methods": {"eV": 0.16, "percent_of_their_mean": 13}, "zero-point_change_eV": -0.06, "rates": {"100 °C": {"prefactor_THz": 76.0, "log10_of_the_rate_per_second": {"r²SCAN": -4.3, "HSE06": -3.3, "DD-PBE0": -3.4, "HISS": -2.2, "HSE06, relaxed": -3.4}, "range_in_decades": 2.2, "H's_rate_over_D's": 3.5}, "250 °C": {"prefactor_THz": 36.0, "log10_of_the_rate_per_second": {"r²SCAN": 0.6, "HSE06": 1.3, "DD-PBE0": 1.2, "HISS": 2.1, "HSE06, relaxed": 1.2}, "range_in_decades": 1.6, "H's_rate_over_D's": 2.4}, "400 °C": {"prefactor_THz": 25.0, "log10_of_the_rate_per_second": {"r²SCAN": 3.3, "HSE06": 3.9, "DD-PBE0": 3.8, "HISS": 4.5, "HSE06, relaxed": 3.8}, "range_in_decades": 1.2, "H's_rate_over_D's": 2.0}}}, {"hop": "the proton moves to another O", "saddles_on_the_way": 3, "at_the_highest": "a rearrangement on the way", "H_moves_Å": [2.73], "film's_change": {"furthest_move": "Zn by 2.62 Å", "move_over_0.5_Å": "3 Zn and 2 O", "bonds_broken": "1 In–O and 3 Zn–O", "bonds_made": "1 In–O and 3 Zn–O"}, "saddle": {"its_unstable_mode_moves_most": "H", "hydrogen": [{"nearest_O_Å": 0.968, "next_O_Å": 2.27, "between_those_O_Å": 2.82, "nearest_O's_metals": "Zn at 1.95 Å (4 O), In at 2.18 Å (5 O), Zn at 2.34 Å (4 O)", "Bader_charge_e": 0.55}], "imaginary_wavenumber_cm⁻¹": 169}, "end": {"hydrogen_is": "a hydroxyl", "hydrogen": [{"nearest_O_Å": 1.006, "next_O_Å": 1.56, "between_those_O_Å": 2.57, "nearest_O's_metals": "Zn at 2.01 Å (4 O), In at 2.16 Å (6 O), In at 2.60 Å (6 O)", "Bader_charge_e": 0.61}]}, "end_over_the_start_eV": {"r²SCAN": 1.24, "HSE06": 1.24, "DD-PBE0": 1.24, "HISS": 1.34, "HSE06, relaxed": 1.23}, "barrier's_range_across_methods": {"eV": 0.07, "percent_of_their_mean": 5}, "zero-point_change_eV": 0.0, "other_saddles_that_slow_it": [{"over_r²SCAN's_highest_eV": {"r²SCAN": -0.03, "HSE06": 0.0, "DD-PBE0": 0.0, "HISS": 0.03}, "imaginary_wavenumber_cm⁻¹": 387, "zero-point_change_eV": -0.02, "prefactor_THz": {"100 °C": 47.0, "250 °C": 56.0, "400 °C": 64.0}}, {"over_r²SCAN's_highest_eV": {"r²SCAN": -0.03, "HSE06": 0.02, "DD-PBE0": 0.02, "HISS": 0.18}, "imaginary_wavenumber_cm⁻¹": 598, "zero-point_change_eV": -0.14, "prefactor_THz": {"100 °C": 6900.0, "250 °C": 3100.0, "400 °C": 2000.0}}], "rates": {"100 °C": {"prefactor_THz": 20.0, "log10_of_the_rate_per_second": {"r²SCAN": -5.6, "HSE06": -5.2, "DD-PBE0": -5.2, "HISS": -5.0, "HSE06, relaxed": -5.4}, "range_in_decades": 0.5, "H's_rate_over_D's": 0.9}, "250 °C": {"prefactor_THz": 26.0, "log10_of_the_rate_per_second": {"r²SCAN": -0.1, "HSE06": 0.2, "DD-PBE0": 0.2, "HISS": 0.3, "HSE06, relaxed": 0.0}, "range_in_decades": 0.4, "H's_rate_over_D's": 0.9}, "400 °C": {"prefactor_THz": 32.0, "log10_of_the_rate_per_second": {"r²SCAN": 3.0, "HSE06": 3.2, "DD-PBE0": 3.1, "HISS": 3.2, "HSE06, relaxed": 3.0}, "range_in_decades": 0.3, "H's_rate_over_D's": 0.9}}, "notes": ["Its rates, and H's over D's (in r²SCAN), count the other saddles given too, while the barrier and the prefactor beside them are those of r²SCAN's highest alone. A height over it is from single points at both saddles, as the search left them, with spin tested only at a narrow gap. Relaxed HSE06 takes HSE06's."]}, {"hop": "the proton moves to another O", "saddles_on_the_way": 3, "H_moves_Å": [3.26], "film's_change": {"furthest_move": "Zn by 2.48 Å", "move_over_0.5_Å": "1 Zn", "bonds_broken": "1 In–O and 2 Zn–O", "bonds_made": "2 Zn–O"}, "saddle": {"its_unstable_mode_moves_most": "H", "hydrogen": [{"nearest_O_Å": 1.233, "next_O_Å": 1.24, "between_those_O_Å": 2.41, "nearest_O's_metals": "Zn at 2.08 Å (4 O), In at 2.09 Å (5 O), In at 2.12 Å (6 O)", "Bader_charge_e": 0.6}], "atoms_within_3.5_Å_of_the_moving_H_xyz": "H 0.00 0.00 0.00; O 0.72 0.91 -0.41; O -0.50 -0.72 0.87; In 1.43 0.50 1.51; In -2.46 0.42 1.11; Zn -0.50 2.51 -0.94; O -1.45 2.26 0.71; In -1.50 -2.48 -0.45; O -2.88 -0.72 -0.64; In 1.64 1.13 -2.31; O 0.84 -2.69 -1.43; O 2.89 -0.88 1.03; O -0.32 1.98 -2.77; In -0.21 -2.24 2.62; O 0.63 1.21 3.19", "imaginary_wavenumber_cm⁻¹": 1152}, "end": {"hydrogen_is": "a hydroxyl", "hydrogen": [{"nearest_O_Å": 0.979, "next_O_Å": 2.2, "between_those_O_Å": 3.17, "nearest_O's_metals": "In at 2.18 Å (5 O), In at 2.22 Å (5 O), In at 2.52 Å (5 O)", "Bader_charge_e": 0.58}]}, "end_over_the_start_eV": {"r²SCAN": 0.71, "HSE06": 0.72, "DD-PBE0": 0.72, "HISS": 0.77, "HSE06, relaxed": 0.7}, "barrier's_range_across_methods": {"eV": 0.31, "percent_of_their_mean": 19}, "zero-point_change_eV": -0.15, "rates": {"100 °C": {"prefactor_THz": 7600.0, "log10_of_the_rate_per_second": {"r²SCAN": -4.3, "HSE06": -5.6, "DD-PBE0": -5.7, "HISS": -8.5, "HSE06, relaxed": -5.8}, "range_in_decades": 4.2, "H's_rate_over_D's": 4.9}, "250 °C": {"prefactor_THz": 1800.0, "log10_of_the_rate_per_second": {"r²SCAN": 0.8, "HSE06": -0.1, "DD-PBE0": -0.1, "HISS": -2.2, "HSE06, relaxed": -0.2}, "range_in_decades": 3.0, "H's_rate_over_D's": 2.8}, "400 °C": {"prefactor_THz": 990.0, "log10_of_the_rate_per_second": {"r²SCAN": 3.8, "HSE06": 3.1, "DD-PBE0": 3.0, "HISS": 1.5, "HSE06, relaxed": 3.0}, "range_in_decades": 2.3, "H's_rate_over_D's": 2.2}}}]}, {"charge": "−1", "start": {"hydrogen_is": "H on metal", "hydrogen": [{"nearest_O_Å": 2.499, "Bader_charge_e": -0.43}]}, "search": "41 relaxations at neighbouring places, 12 NEBs and 16 saddles", "ionising": "It can give electrons to the conduction band, as it becomes a hydroxyl. In r²SCAN the lowest such way found has its top 0.88 eV over the start. That is only an upper bound, and has no rate, since the band lies well over its true edge at this k-point.", "hops": "None with a converged saddle and its electrons trapped all the way was found within about 2.5 eV, which doesn't show that there is none."}], "note_on_the_runs": "A run of rough relaxations has up to four, with the time of all and the steps of the longest.", "run_times": ["rough r²SCAN relaxations of a search, in our DFT code, 5 runs (169 atoms): 272 to 465 s each on 4 vCPUs (AMD EPYC).", "rough r²SCAN bands, with their saddles and descents, in our DFT code, 48 runs (169 atoms): 94 to 2,081 s each on 8 vCPUs (AMD EPYC, Intel Xeon).", "r²SCAN saddle search and single point, in our DFT code, 4 runs (169 atoms): 222 to 259 s each on 8 vCPUs (AMD EPYC).", "single points in HSE06, DD-PBE0, HISS, with the search for lower states, in our DFT code, 4 runs (169 atoms): 43 to 64 s each on one H200.", "HSE06 saddle search and single point, in our DFT code, 2 runs (169 atoms): 29 to 32 s each on one H200.", "r²SCAN relaxation and single point, in our DFT code, 3 runs (169 atoms): 168 to 187 s each on 8 vCPUs (AMD EPYC).", "HSE06 relaxation and single point, in our DFT code (169 atoms): 27 s on one H100.", "the whole cell's rough r²SCAN force constants, by finite differences, in our DFT code, 3 runs (169 atoms): 178 to 214 s each on one H200.", "single points in HSE06, DD-PBE0, HISS, with the search for lower states, in our DFT code, 2 runs (169 atoms): 45 to 46 s each on one H100.", "HSE06 relaxation and single point, in our DFT code, 2 runs (169 atoms): 26 to 30 s each on one H200.", "the whole cell's rough r²SCAN force constants, by finite differences, in our DFT code, 3 runs (169 atoms): 192 to 210 s each on one H100.", "HSE06 saddle search and single point, in our DFT code (169 atoms): 34 s on one H100.", "rough r²SCAN relaxations of a search, in our DFT code, 12 runs (169 atoms): 76 to 522 s each on 8 vCPUs (AMD EPYC).", "single points in r²SCAN, HSE06, DD-PBE0, HISS, with the search for lower states, in our DFT code, 3 runs (169 atoms): 39 to 48 s each on one H100."]}